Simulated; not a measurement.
{"formula": "La3Mg2In4", "space_group": "C2/m", "property": "electric field gradients and quadrupole couplings", "method": {"name": "r²SCAN", "program": "dft", "known_error": "In our tests on 74 crystals, 83 quadrupole couplings of various elements lay typically 10% from the measured ones, and within 25% four times in five, though small ones can be far off."}, "notes": ["The gradients are for atoms at rest. Vzz is the tensor's principal value of largest size. A coupling is the size of eQVzz/h, for the isotope's tabulated quadrupole moment Q (Stone, IAEA, INDC(NDS)-0833, 2021). A site's number counts its element's sites in the structure's order.", "Spin–orbit coupling is left out, which can move the gradients at and beside In. In our tests it moved some heavy elements' by next to nothing, and Bi's in Bi₂Se₃ by over half."], "caution": "Some of these results are doubtful; see the notes after them.", "values": {"sites": {"La1": {"Vzz_1e21_V_per_m2": 4.13, "asymmetry": 0.39, "isotope": "139La", "quadrupole_coupling_size_MHz": 20.6, "highest_NQR_line_MHz": 4.34}, "La2": {"Vzz_1e21_V_per_m2": -3.51, "asymmetry": 0.3, "isotope": "139La", "quadrupole_coupling_size_MHz": 17.5, "highest_NQR_line_MHz": 3.72}, "Mg": {"Vzz_1e21_V_per_m2": 1.61, "asymmetry": 0.03, "isotope": "25Mg", "quadrupole_coupling_size_MHz": 7.77, "highest_NQR_line_MHz": 2.33}, "In1": {"Vzz_1e21_V_per_m2": 7.26, "asymmetry": 0.9, "Vzz_axis": "at 88° to its shortest bond (to Mg)", "isotope": "115In", "quadrupole_coupling_size_MHz": 136, "highest_NQR_line_MHz": 21.0}, "In2": {"Vzz_1e21_V_per_m2": -5.47, "asymmetry": 0.4, "Vzz_axis": "at 14° to its shortest bond (to Mg)", "isotope": "115In", "quadrupole_coupling_size_MHz": 102, "highest_NQR_line_MHz": 16.8}}}, "structure": {"cell": {"a": 11.788, "b": 4.976, "c": 9.543, "beta": 112.26}, "sites": [["La", "2a", 0, 0, 0], ["La", "4i", 0.3337, 0, 0.3316], ["Mg", "4i", 0.3892, 0, 0.7201], ["In", "4i", 0.0759, 0, 0.4105], ["In", "4i", 0.3047, 0, 0.9694]], "relaxed_in": "r²SCAN", "starting_structure": "a calculated one from the Alexandria database"}, "ground_state": {"method": "r²SCAN", "program": "dft", "energy_above_hull_meV_per_atom": 22, "magnetic_order": "none"}, "notes_on_the_results": {"notes": ["By Löwdin's projections, In1's p orbital along the axis of Vzz holds 0.85 electrons, and the two across it 0.94 each on average; In2's p orbital along the axis of Vzz holds 0.94 electrons, and the two across it 0.79 each on average. These counts move charge from anions to cations, so they compare only between sites with like neighbours, and to about 0.03 electron. In our tests an imbalance of under 0.2 electron followed the gradient poorly.", "At La1, La2 and Mg, a coarser mesh of k-points may change the gradient by up to a quarter, or by 0.04 × 10²¹ V/m² where it is small.", "Where the asymmetry is near 1, Vzz's sign and axis say little."]}, "run_times": {"this_property": ["r²SCAN single point with electric field gradients, 2 runs (9 atoms): 13 s (810 k-points) and 34 s (1,512 k-points) on 16 vCPUs (AMD EPYC).", "r²SCAN single point (9 atoms, 384 k-points): 19 s on 16 vCPUs (AMD EPYC).", "Together these used 18 vCPU-minutes."]}}